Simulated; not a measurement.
{"formula": "SrCu3Mn4O12", "space_group": "Im-3", "property": "phonon spectrum", "method": {"name": "harmonic phonons by finite displacements in r²SCAN+U", "program": "The DFT code for the forces and phonopy 4.13 for the interpolation, with our own scripts for the force constants and sums", "known_error": "In our tests on crystals that r²SCAN makes magnetic metals, the highest optical frequency at Γ, without any longitudinal shift, was typically 4% from the measured one and at worst 19% (12 crystals), but it gave a stable ferromagnet (hcp Co) a large imaginary mode in two programs."}, "notes": ["The force constants are from frozen waves at 3 distinct wavevectors, on a superlattice that is at least 12 Å across.", "The electrons are smeared by 0.15 eV, which weakens any anomaly that comes from the Fermi surface.", "The sums over the modes are given whether or not the crystal survives to each temperature, and leave out anharmonicity, thermal expansion, the electrons' part and the spins' part.", "The forces are those of its calculated ferrimagnetic order at 0 K.", "The k-points can move a metal's low modes far: in our tests a denser mesh raised one by half in one metal, and made a large imaginary one real in another.", "An instability that the Fermi surface causes between the calculated wavevectors could be missed, as could a weak one to a uniform strain.", "The Debye temperature is that of a Debye spectrum with the same mean frequency, and can lie far from the usual one, which rests on the sound waves.", "The dispersion's lines are in the reciprocal axes of the conventional cell, and run from Γ up to the wave that doubles the primitive cell. A point with * is interpolated, which is least sure for the lowest branches, and can make a real mode imaginary.", "The remaining notes are on the crystal's structure and ground state.", "r²SCAN binds monovalent Cu in oxides too weakly against divalent Cu and the metal, by about 0.1 eV for each Cu atom in our test against measurement. So it makes Cu₂O unstable against CuO and Cu, though the real one is stable.", "r²SCAN+U can choose the wrong magnetic order, or give one to a crystal that really has none."], "caution": "Some of these results are doubtful; see the notes after them.", "structure": {"cell": {"a": 7.246}, "sites": [["Sr", "2a", 0, 0, 0], ["Cu", "6b", 0, 0.5, 0.5], ["Mn", "8c", 0.25, 0.25, 0.25], ["O", "24g", 0, 0.1841, 0.3053]], "relaxed_in": "r²SCAN+U (U = 1.7 eV on Mn)", "starting_structure": "a calculated one from the Alexandria database"}, "values": {"has_imaginary_modes": false, "highest_frequency_cm-1": 680, "optical_frequencies_at_gamma_cm-1": [140, 140, 140, 171, 171, 171, 191, 191, 191, 216, 216, 242, 242, 242, 259, 284, 284, 284, 300, 300, 300, 314, 314, 328, 328, 328, 365, 365, 365, 408, 408, 408, 433, 446, 446, 446, 474, 501, 503, 503, 508, 508, 508, 544, 544, 544, 558, 558, 558, 561, 561, 587, 587, 587, 652, 652, 652], "frequencies_at_zone_boundary_cm-1": {"N": [123, 127, 132, 137, 150, 158, 165, 183, 186, 189, 189, 206, 224, 227, 253, 259, 264, 265, 268, 270, 298, 302, 306, 308, 316, 327, 328, 330, 336, 357, 359, 360, 372, 382, 393, 450, 451, 464, 470, 477, 500, 511, 525, 525, 526, 527, 536, 536, 538, 549, 554, 559, 573, 574, 575, 583, 642, 645, 660, 667], "H": [154, 154, 154, 168, 168, 168, 176, 176, 176, 193, 193, 193, 208, 208, 208, 230, 230, 230, 267, 267, 267, 292, 292, 292, 314, 333, 333, 356, 356, 356, 361, 361, 361, 376, 376, 456, 456, 456, 476, 483, 483, 483, 495, 495, 495, 527, 527, 527, 546, 546, 558, 558, 558, 568, 599, 599, 637, 637, 637, 680]}, "dispersion_cm-1": {"(ζ, 0, 0)": {"ζ = 0": [0, 0, 0, 140, 140, 140, 171, 171, 171, 191, 191, 191, 216, 216, 242, 242, 242, 259, 284, 284, 284, 300, 300, 300, 314, 314, 328, 328, 328, 365, 365, 365, 408, 408, 408, 433, 446, 446, 446, 474, 501, 503, 503, 508, 508, 508, 544, 544, 544, 558, 558, 558, 561, 561, 587, 587, 587, 652, 652, 652], "ζ = 1/2*": [97, 97, 144, 144, 151, 158, 169, 182, 183, 196, 197, 199, 201, 212, 231, 234, 262, 267, 267, 274, 294, 294, 298, 307, 317, 331, 332, 342, 344, 347, 353, 369, 372, 393, 394, 445, 452, 461, 466, 481, 496, 496, 497, 512, 522, 529, 533, 539, 546, 549, 555, 562, 567, 573, 583, 585, 610, 655, 655, 665], "ζ = 1": [154, 154, 154, 168, 168, 168, 176, 176, 176, 193, 193, 193, 208, 208, 208, 230, 230, 230, 267, 267, 267, 292, 292, 292, 314, 333, 333, 356, 356, 356, 361, 361, 361, 376, 376, 456, 456, 456, 476, 483, 483, 483, 495, 495, 495, 527, 527, 527, 546, 546, 558, 558, 558, 568, 599, 599, 637, 637, 637, 680]}, "(ζ, ζ, 0)": {"ζ = 0": [0, 0, 0, 140, 140, 140, 171, 171, 171, 191, 191, 191, 216, 216, 242, 242, 242, 259, 284, 284, 284, 300, 300, 300, 314, 314, 328, 328, 328, 365, 365, 365, 408, 408, 408, 433, 446, 446, 446, 474, 501, 503, 503, 508, 508, 508, 544, 544, 544, 558, 558, 558, 561, 561, 587, 587, 587, 652, 652, 652], "ζ = 1/4*": [72, 79, 124, 143, 144, 147, 169, 172, 181, 189, 190, 191, 219, 237, 238, 241, 254, 258, 274, 277, 291, 309, 313, 315, 321, 324, 325, 328, 347, 347, 355, 364, 388, 393, 400, 436, 448, 455, 456, 485, 497, 497, 511, 514, 516, 540, 540, 544, 545, 551, 551, 560, 567, 572, 576, 583, 590, 657, 661, 662], "ζ = 1/2": [123, 127, 132, 137, 150, 158, 165, 183, 186, 189, 189, 206, 224, 227, 253, 259, 264, 265, 268, 270, 298, 302, 306, 308, 316, 327, 328, 330, 336, 357, 359, 360, 372, 382, 393, 450, 451, 464, 470, 477, 500, 511, 525, 525, 526, 527, 536, 536, 538, 549, 554, 559, 573, 574, 575, 583, 642, 645, 660, 667]}, "(ζ, ζ, ζ)": {"ζ = 0": [0, 0, 0, 140, 140, 140, 171, 171, 171, 191, 191, 191, 216, 216, 242, 242, 242, 259, 284, 284, 284, 300, 300, 300, 314, 314, 328, 328, 328, 365, 365, 365, 408, 408, 408, 433, 446, 446, 446, 474, 501, 503, 503, 508, 508, 508, 544, 544, 544, 558, 558, 558, 561, 561, 587, 587, 587, 652, 652, 652], "ζ = 1/2*": [142, 142, 142, 156, 156, 156, 167, 167, 174, 174, 174, 198, 259, 259, 259, 273, 273, 273, 289, 292, 292, 292, 304, 304, 321, 321, 321, 329, 329, 351, 351, 351, 376, 376, 376, 448, 467, 467, 467, 517, 518, 518, 518, 520, 520, 529, 529, 529, 554, 554, 554, 569, 569, 569, 574, 574, 650, 665, 665, 665], "ζ = 1": [154, 154, 154, 168, 168, 168, 176, 176, 176, 193, 193, 193, 208, 208, 208, 230, 230, 230, 267, 267, 267, 292, 292, 292, 314, 333, 333, 356, 356, 356, 361, 361, 361, 376, 376, 456, 456, 456, 476, 483, 483, 483, 495, 495, 495, 527, 527, 527, 546, 546, 558, 558, 558, 568, 599, 599, 637, 637, 637, 680]}}, "density_of_states": {"bin_width_cm-1": 40, "percent_of_modes": [0, 0, 1, 7, 10, 6, 8, 9, 11, 7, 0, 7, 8, 12, 8, 1, 5]}, "mean_frequency_cm-1": 376, "mean_frequency_by_element_cm-1": {"Sr": 186, "Cu": 217, "Mn": 314, "O": 453}, "debye_temperature_of_the_mean_frequency_K": 722, "widest_gap_cm-1": 24, "branch_groups": [{"branches": 35, "range_cm-1": [0, 408], "kinetic_energy_percent": {"O": 38, "Mn": 29, "Cu": 24}}, {"branches": 25, "range_cm-1": [432, 680], "kinetic_energy_percent": {"O": 91}}], "zero_point_energy_meV_per_atom": 70.0, "vibrational_free_energy_meV_per_atom": {"50 K": 70, "100 K": 69, "200 K": 63, "298 K": 50, "600 K": -27, "1000 K": -183}, "vibrational_entropy_J_per_K_mol_atoms": {"50 K": 0.4, "100 K": 2.7, "200 K": 9.6, "298 K": 16.3, "600 K": 31.2, "1000 K": 43.3}, "isochoric_heat_capacity_J_per_K_mol_atoms": {"50 K": 1.4, "100 K": 6.0, "200 K": 14.3, "298 K": 18.8, "600 K": 23.1, "1000 K": 24.2}, "isochoric_specific_heat_at_298_K_J_per_g_K": 0.543, "mean_on_site_force_constant_N_per_m": {"Sr": 198, "Cu": 219, "Mn": 360, "O": 211}, "rms_displacement_along_one_axis_at_298_K_Å": {"Sr": 0.058, "Cu": 0.064, "Mn": 0.05, "O": 0.067}, "rms_displacement_along_one_axis_at_0_K_Å": {"Sr": 0.034, "Cu": 0.038, "Mn": 0.034, "O": 0.052}}, "ground_state": {"method": "r²SCAN+U", "program": "dft", "energy_above_hull_meV_per_atom": 16, "magnetic_order": "ferrimagnetic", "kind_of_order_is_decided_in_this_method": false}, "notes_on_the_results": {"notes": ["The zone's boundary is listed only where a wave doubles the cell. The softest mode there has 36% of its kinetic energy on Sr, 31% on Cu, 19% on Mn and 15% on O, and moves the atoms mostly across the wavevector.", "It's calculated as a metal, without LO–TO splitting, so if the real crystal has a gap, the top of each band of modes may be too low.", "The remaining notes are on the crystal's structure and ground state.", "The magnetic order is undecided, since the runs disagree on how the lowest states rank.", "Against the structure on which the magnetic orders were first compared, the lowest one's relaxation shifts atoms by up to 0.05 Å.", "The crystal comes out as a metal with its U, which suits insulators: a U favours moments, and an order of charges or orbitals that would open a gap can be missed."]}, "run_times": {"this_property": ["r²SCAN+U single point (20 atoms, 6×6×6 k-mesh, spin-polarised): 33 s on 4 vCPUs (AMD EPYC).", "r²SCAN+U single point, 29 runs (spin-polarised): from 49 s (20 atoms, 6×6×6 k-mesh) to 2.4 min (40 atoms, 108 k-points) on 16 vCPUs (AMD EPYC), summing to 51 min.", "phonopy, phonon spectrum and thermal properties from given force constants (20 atoms): 2 s on 4 vCPUs (Intel Xeon).", "phonopy, phonon density of states from given force constants (20 atoms): 2 s on 4 vCPUs (Intel Xeon).", "phonopy, phonon dispersion from given force constants (20 atoms): 1 s on 4 vCPUs (Intel Xeon).", "Together these used 14 vCPU-hours."]}}